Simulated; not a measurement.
{"material": "amorphous BeMgO₂ on GaN", "family": "amorphous insulators on GaN and silicon carbide", "design": {"channel": "GaN", "host": "Be", "guest": "Mg", "share": 0.5, "nitrogen": 0}, "what": "one periodic stack of amorphous BeMgO₂ and GaN(0001), with two interfaces", "formula": "Be37Ga120Mg37H18N120O83", "method": "Quenched from the melt with the learned potential PET-MAD, and partly relaxed in r²SCAN with the channel's inner planes held. The barriers use this stack's line-up, HSE06 edges for the channel, and dielectric-dependent PBE0 edges for the vibrating glass. The channel is two mirrored halves, whose backs are capped with hydrogen and face each other across a gap.", "check_against_measurements": {"summary": "Barriers for holes were compared with 18 photoemission values from three groups, mostly of simple oxides on GaN. A change of insulator within one group's values was 0.63 eV off, against 1.03 eV for predicting no change, but among the metal oxides alone it was hardly better than predicting no change. Barriers for electrons failed the same check (1.6 eV off, no better than no change), and oxynitrides, the interface's own dipole and the other properties are unchecked.", "properties": {"barrier for holes": {"bar": "missed, with an error in a change of 0.63 eV, where 0.5 was allowed and predicting no change gives 1.03", "least_change_taken_as_resolved": "0.65 eV"}}, "failed": {"barrier for electrons": "an error in a change of 1.63 eV, against a bar of 0.50 and 1.60 for predicting no change"}}, "known_limit": "Against 12 measured cases on GaN and SiC, ten of this method's conduction edges were within about 0.8 eV, as often high as low. MgO's was about 3 eV too low, and that of an oxide of Al and Ti 1.5 eV too high. So a change in the barrier for electrons between insulators was no better than predicting none.", "caveats": ["By our own rule, a cell is partly crystallised if its cations' strongest Bragg peak is over half a perfect crystal's. Glassy ones have 0.15 to 0.4 of it, and some lie between.", "The hybrid's gaps of these glasses can miss those of real films by about 2 eV either way. Silica's is 9.9 eV against a measured 8.9 (Afanas'ev and Stesmans, 2000), and MgO's barriers on GaN are 2.3 eV for holes and 0.1 for electrons, against a measured 1.2 and 2.8 (Supardan and colleagues, 2019)."], "against_photoemission": "This very pair wasn't compared. In the check's MgO on GaN, the insulator's conduction edge over the channel's valence edge is 2.91 eV below one group's measured value, and the barrier for holes is 1.12 eV above one group's measured value. This design may miss by another amount.", "quench_ps": 14.4, "partly_crystallised": false, "strongest_bragg_peak_of_the_cations": 0.21, "barriers_ev": {"electrons": 2.347, "holes": 1.42}, "r2scan_gap_at_one_k_point_ev": 2.219, "largest_force_left_ev_angstrom": 0.091, "structure_from_learned_potential": {"lattice_angstrom": [[9.567, 5.524, 0.0], [-9.567, 5.524, 0.0], [0.0, 0.0, 45.511]], "sites_fractional": [["Ga", 0.9956, 0.4962, 0.6162], ["Ga", 0.168, 0.8344, 0.6165], ["Ga", 0.0035, 0.0025, 0.615], ["Ga", 0.1643, 0.3297, 0.6158], ["Ga", 0.331, 0.6615, 0.6155], ["Ga", 0.3304, 0.1689, 0.6165], ["Ga", 0.5012, 0.4965, 0.6169], ["Ga", 0.6645, 0.824, 0.6162], ["Ga", 0.4981, 0.9991, 0.6162], ["Ga", 0.6595, 0.3281, 0.6171], ["Ga", 0.8303, 0.6637, 0.6178], ["Ga", 0.834, 0.1605, 0.6178], ["N", 0.1644, 0.665, 0.6028], ["N", 0.3323, 0.0019, 0.6026], ["N", 0.1658, 0.1661, 0.6008], ["N", 0.3336, 0.4966, 0.6025], ["N", 0.499, 0.831, 0.6028], ["N", 0.4972, 0.3306, 0.6016], ["N", 0.6661, 0.6607, 0.6017], ["N", 0.8308, 0.9934, 0.6026], ["N", 0.6681, 0.1644, 0.6037], ["N", 0.829, 0.4967, 0.6032], ["N", 0.9987, 0.8306, 0.6035], ["N", 0.9973, 0.3304, 0.6026], ["Ga", 0.1663, 0.6664, 0.5595], ["Ga", 0.3333, 0.0007, 0.5595], ["Ga", 0.1671, 0.1669, 0.5587], ["Ga", 0.3339, 0.4994, 0.5595], ["Ga", 0.5001, 0.8332, 0.5596], ["Ga", 0.4997, 0.3332, 0.5593], ["Ga", 0.6667, 0.6656, 0.5593], ["Ga", 0.8327, 0.9992, 0.5595], ["Ga", 0.6674, 0.1668, 0.56], ["Ga", 0.8324, 0.4997, 0.5599], ["Ga", 0.9995, 0.8325, 0.5598], ["Ga", 0.9996, 0.3328, 0.5596], ["N", 0.0, 0.5, 0.5454], ["N", 0.1667, 0.8333, 0.5454], ["N", 0.0, 0.0, 0.5454], ["N", 0.1667, 0.3333, 0.5454], ["N", 0.3333, 0.6667, 0.5454], ["N", 0.3333, 0.1667, 0.5454], ["N", 0.5, 0.5, 0.5454], ["N", 0.6667, 0.8333, 0.5454], ["N", 0.5, 0.0, 0.5454], ["N", 0.6667, 0.3333, 0.5454], ["N", 0.8333, 0.6667, 0.5454], ["N", 0.8333, 0.1667, 0.5454], ["Ga", 0.0, 0.5, 0.5024], ["Ga", 0.1667, 0.8333, 0.5024], ["Ga", 0.0, 0.0, 0.5024], ["Ga", 0.1667, 0.3333, 0.5024], ["Ga", 0.3333, 0.6667, 0.5024], ["Ga", 0.3333, 0.1667, 0.5024], ["Ga", 0.5, 0.5, 0.5024], ["Ga", 0.6667, 0.8333, 0.5024], ["Ga", 0.5, 0.0, 0.5024], ["Ga", 0.6667, 0.3333, 0.5024], ["Ga", 0.8333, 0.6667, 0.5024], ["Ga", 0.8333, 0.1667, 0.5024], ["N", 0.1667, 0.6667, 0.4883], ["N", 0.3333, 1.0, 0.4883], ["N", 0.1667, 0.1667, 0.4883], ["N", 0.3333, 0.5, 0.4883], ["N", 0.5, 0.8333, 0.4883], ["N", 0.5, 0.3333, 0.4883], ["N", 0.6667, 0.6667, 0.4883], ["N", 0.8333, 1.0, 0.4883], ["N", 0.6667, 0.1667, 0.4883], ["N", 0.8333, 0.5, 0.4883], ["N", 0.0, 0.8333, 0.4883], ["N", 1.0, 0.3333, 0.4883], ["Ga", 0.1667, 0.6667, 0.4453], ["Ga", 0.3333, 1.0, 0.4453], ["Ga", 0.1667, 0.1667, 0.4453], ["Ga", 0.3333, 0.5, 0.4453], ["Ga", 0.5, 0.8333, 0.4453], ["Ga", 0.5, 0.3333, 0.4453], ["Ga", 0.6667, 0.6667, 0.4453], ["Ga", 0.8333, 1.0, 0.4453], ["Ga", 0.6667, 0.1667, 0.4453], ["Ga", 0.8333, 0.5, 0.4453], ["Ga", 0.0, 0.8333, 0.4453], ["Ga", 1.0, 0.3333, 0.4453], ["N", 0.0, 0.5, 0.4312], ["N", 0.1667, 0.8333, 0.4312], ["N", 0.0, 0.0, 0.4312], ["N", 0.1667, 0.3333, 0.4312], ["N", 0.3333, 0.6667, 0.4312], ["N", 0.3333, 0.1667, 0.4312], ["N", 0.5, 0.5, 0.4312], ["N", 0.6667, 0.8333, 0.4312], ["N", 0.5, 0.0, 0.4312], ["N", 0.6667, 0.3333, 0.4312], ["N", 0.8333, 0.6667, 0.4312], ["N", 0.8333, 0.1667, 0.4312], ["Ga", 0.0, 0.5, 0.3882], ["Ga", 0.1667, 0.8333, 0.3882], ["Ga", 0.0, 0.0, 0.3882], ["Ga", 0.1667, 0.3333, 0.3882], ["Ga", 0.3333, 0.6667, 0.3882], ["Ga", 0.3333, 0.1667, 0.3882], ["Ga", 0.5, 0.5, 0.3882], ["Ga", 0.6667, 0.8333, 0.3882], ["Ga", 0.5, 0.0, 0.3882], ["Ga", 0.6667, 0.3333, 0.3882], ["Ga", 0.8333, 0.6667, 0.3882], ["Ga", 0.8333, 0.1667, 0.3882], ["N", 0.1667, 0.6667, 0.3742], ["N", 0.3333, 1.0, 0.3742], ["N", 0.1667, 0.1667, 0.3742], ["N", 0.3333, 0.5, 0.3742], ["N", 0.5, 0.8333, 0.3742], ["N", 0.5, 0.3333, 0.3742], ["N", 0.6667, 0.6667, 0.3742], ["N", 0.8333, 1.0, 0.3742], ["N", 0.6667, 0.1667, 0.3742], ["N", 0.8333, 0.5, 0.3742], ["N", 0.0, 0.8333, 0.3742], ["N", 1.0, 0.3333, 0.3742], ["H", 0.3333, 1.0, 0.3518], ["H", 0.1667, 0.1667, 0.3518], ["H", 0.3333, 0.5, 0.3518], ["H", 0.5, 0.8333, 0.3518], ["H", 0.6667, 0.6667, 0.3518], ["H", 0.6667, 0.1667, 0.3518], ["H", 0.8333, 0.5, 0.3518], ["H", 0.0, 0.8333, 0.3518], ["H", 1.0, 0.3333, 0.3518], ["Ga", 0.0061, 0.5123, 0.0002], ["Ga", 0.1699, 0.8356, 0.0002], ["Ga", 0.0088, 0.0067, 0.002], ["Ga", 0.1729, 0.334, 0.0023], ["Ga", 0.3324, 0.6713, 0.0009], ["Ga", 0.3364, 0.1714, 0.9991], ["Ga", 0.5076, 0.51, 0.0014], ["Ga", 0.6691, 0.839, 0.003], ["Ga", 0.502, 0.9994, 0.9993], ["Ga", 0.6728, 0.3404, 0.9974], ["Ga", 0.8376, 0.6741, 0.9993], ["Ga", 0.8323, 0.1703, 0.9968], ["N", 0.1689, 0.6716, 0.0157], ["N", 0.337, 0.0052, 0.0132], ["N", 0.1738, 0.1708, 0.0158], ["N", 0.3367, 0.5047, 0.0145], ["N", 0.4999, 0.8342, 0.0155], ["N", 0.5044, 0.3381, 0.0129], ["N", 0.6735, 0.6737, 0.0151], ["N", 0.8398, 0.0097, 0.0136], ["N", 0.6692, 0.1709, 0.0121], ["N", 0.8367, 0.5058, 0.0135], ["N", 0.004, 0.8373, 0.0144], ["N", 0.0015, 0.3375, 0.0116], ["Ga", 0.1669, 0.6673, 0.0578], ["Ga", 0.3339, 0.0008, 0.0565], ["Ga", 0.1682, 0.1669, 0.058], ["Ga", 0.3342, 0.5011, 0.0574], ["Ga", 0.4994, 0.8334, 0.0577], ["Ga", 0.5007, 0.3334, 0.0564], ["Ga", 0.668, 0.6674, 0.0577], ["Ga", 0.8346, 0.0023, 0.057], ["Ga", 0.6672, 0.1674, 0.0561], ["Ga", 0.8334, 0.5006, 0.0566], ["Ga", 0.0004, 0.8331, 0.0572], ["Ga", 0.9994, 0.3336, 0.0563], ["N", 0.0, 0.5, 0.0711], ["N", 0.1667, 0.8333, 0.0711], ["N", 0.0, 0.0, 0.0711], ["N", 0.1667, 0.3333, 0.0711], ["N", 0.3333, 0.6667, 0.0711], ["N", 0.3333, 0.1667, 0.0711], ["N", 0.5, 0.5, 0.0711], ["N", 0.6667, 0.8333, 0.0711], ["N", 0.5, 0.0, 0.0711], ["N", 0.6667, 0.3333, 0.0711], ["N", 0.8333, 0.6667, 0.0711], ["N", 0.8333, 0.1667, 0.0711], ["Ga", 0.0, 0.5, 0.1141], ["Ga", 0.1667, 0.8333, 0.1141], ["Ga", 0.0, 0.0, 0.1141], ["Ga", 0.1667, 0.3333, 0.1141], ["Ga", 0.3333, 0.6667, 0.1141], ["Ga", 0.3333, 0.1667, 0.1141], ["Ga", 0.5, 0.5, 0.1141], ["Ga", 0.6667, 0.8333, 0.1141], ["Ga", 0.5, 0.0, 0.1141], ["Ga", 0.6667, 0.3333, 0.1141], ["Ga", 0.8333, 0.6667, 0.1141], ["Ga", 0.8333, 0.1667, 0.1141], ["N", 0.1667, 0.6667, 0.1282], ["N", 0.3333, 1.0, 0.1282], ["N", 0.1667, 0.1667, 0.1282], ["N", 0.3333, 0.5, 0.1282], ["N", 0.5, 0.8333, 0.1282], ["N", 0.5, 0.3333, 0.1282], ["N", 0.6667, 0.6667, 0.1282], ["N", 0.8333, 1.0, 0.1282], ["N", 0.6667, 0.1667, 0.1282], ["N", 0.8333, 0.5, 0.1282], ["N", 0.0, 0.8333, 0.1282], ["N", 1.0, 0.3333, 0.1282], ["Ga", 0.1667, 0.6667, 0.1712], ["Ga", 0.3333, 1.0, 0.1712], ["Ga", 0.1667, 0.1667, 0.1712], ["Ga", 0.3333, 0.5, 0.1712], ["Ga", 0.5, 0.8333, 0.1712], ["Ga", 0.5, 0.3333, 0.1712], ["Ga", 0.6667, 0.6667, 0.1712], ["Ga", 0.8333, 1.0, 0.1712], ["Ga", 0.6667, 0.1667, 0.1712], ["Ga", 0.8333, 0.5, 0.1712], ["Ga", 0.0, 0.8333, 0.1712], ["Ga", 1.0, 0.3333, 0.1712], ["N", 0.0, 0.5, 0.1853], ["N", 0.1667, 0.8333, 0.1853], ["N", 0.0, 0.0, 0.1853], ["N", 0.1667, 0.3333, 0.1853], ["N", 0.3333, 0.6667, 0.1853], ["N", 0.3333, 0.1667, 0.1853], ["N", 0.5, 0.5, 0.1853], ["N", 0.6667, 0.8333, 0.1853], ["N", 0.5, 0.0, 0.1853], ["N", 0.6667, 0.3333, 0.1853], ["N", 0.8333, 0.6667, 0.1853], ["N", 0.8333, 0.1667, 0.1853], ["Ga", 0.0, 0.5, 0.2283], ["Ga", 0.1667, 0.8333, 0.2283], ["Ga", 0.0, 0.0, 0.2283], ["Ga", 0.1667, 0.3333, 0.2283], ["Ga", 0.3333, 0.6667, 0.2283], ["Ga", 0.3333, 0.1667, 0.2283], ["Ga", 0.5, 0.5, 0.2283], ["Ga", 0.6667, 0.8333, 0.2283], ["Ga", 0.5, 0.0, 0.2283], ["Ga", 0.6667, 0.3333, 0.2283], ["Ga", 0.8333, 0.6667, 0.2283], ["Ga", 0.8333, 0.1667, 0.2283], ["N", 0.1667, 0.6667, 0.2423], ["N", 0.3333, 1.0, 0.2423], ["N", 0.1667, 0.1667, 0.2423], ["N", 0.3333, 0.5, 0.2423], ["N", 0.5, 0.8333, 0.2423], ["N", 0.5, 0.3333, 0.2423], ["N", 0.6667, 0.6667, 0.2423], ["N", 0.8333, 1.0, 0.2423], ["N", 0.6667, 0.1667, 0.2423], ["N", 0.8333, 0.5, 0.2423], ["N", 0.0, 0.8333, 0.2423], ["N", 1.0, 0.3333, 0.2423], ["H", 0.3333, 1.0, 0.2647], ["H", 0.1667, 0.1667, 0.2647], ["H", 0.3333, 0.5, 0.2647], ["H", 0.5, 0.8333, 0.2647], ["H", 0.6667, 0.6667, 0.2647], ["H", 0.6667, 0.1667, 0.2647], ["H", 0.8333, 0.5, 0.2647], ["H", 0.0, 0.8333, 0.2647], ["H", 1.0, 0.3333, 0.2647], ["Mg", 0.0262, 0.5804, 0.8124], ["O", 0.2031, 0.7026, 0.9096], ["Mg", 0.0143, 0.8589, 0.9381], ["Mg", 0.3999, 0.0916, 0.8655], ["O", 0.8497, 0.1789, 0.9531], ["O", 0.2422, 0.4, 0.8126], ["O", 0.7172, 0.6643, 0.773], ["O", 0.9033, 0.3501, 0.7527], ["Be", 0.1783, 0.1891, 0.6695], ["O", 0.032, 0.2115, 0.8485], ["O", 0.1408, 0.4329, 0.7075], ["O", 0.0025, 0.3817, 0.8054], ["O", 0.803, 0.3139, 0.6989], ["Mg", 0.9873, 0.8516, 0.6782], ["Mg", 0.6847, 0.4008, 0.8876], ["O", 0.6638, 0.8503, 0.7405], ["Be", 0.0948, 0.3614, 0.8318], ["Mg", 0.3131, 0.5955, 0.8323], ["O", 0.787, 0.0059, 0.8749], ["Be", 0.2216, 0.7302, 0.778], ["O", 0.6134, 0.0655, 0.7334], ["O", 0.5307, 0.4095, 0.7548], ["Be", 0.3264, 0.8282, 0.7229], ["Be", 0.8936, 0.0338, 0.6691], ["Mg", 0.093, 0.0516, 0.8364], ["Mg", 0.8008, 0.6377, 0.8101], ["Mg", 0.3244, 0.4841, 0.675], ["O", 0.3525, 0.9693, 0.7041], ["Mg", 0.8106, 0.4776, 0.6767], ["O", 0.0552, 0.7152, 0.7776], ["O", 0.2611, 0.1546, 0.8624], ["Mg", 0.6127, 0.3184, 0.8138], ["O", 0.5363, 0.8137, 0.9166], ["O", 0.5146, 0.5296, 0.9609], ["Be", 0.0318, 0.4152, 0.7716], ["Be", 0.2853, 0.4956, 0.7723], ["Mg", 0.7179, 0.5714, 0.7374], ["Be", 0.8518, 0.3334, 0.8173], ["O", 0.4752, 0.9791, 0.6567], ["O", 0.1684, 0.1926, 0.706], ["Be", 0.8737, 0.1383, 0.8541], ["O", 0.3818, 0.4582, 0.7145], ["Be", 0.1625, 0.5536, 0.7278], ["O", 0.6823, 0.3675, 0.9573], ["O", 0.0326, 0.0269, 0.9617], ["O", 0.4523, 0.7941, 0.7117], ["O", 0.1774, 0.5537, 0.763], ["O", 0.511, 0.4941, 0.6585], ["O", 0.9956, 0.9455, 0.8705], ["Mg", 0.0406, 0.7304, 0.7355], ["O", 0.5522, 0.0232, 0.8499], ["Be", 0.165, 0.1713, 0.9455], ["O", 0.6929, 0.9457, 0.8107], ["O", 0.4523, 0.7555, 0.856], ["O", 0.8579, 0.143, 0.6577], ["Mg", 0.7783, 0.1479, 0.7611], ["O", 0.635, 0.1498, 0.7928], ["O", 0.1454, 0.1351, 0.7957], ["O", 0.643, 0.7834, 0.656], ["O", 0.3236, 0.6503, 0.6567], ["Mg", 0.5952, 0.1735, 0.6975], ["Mg", 0.4699, 0.0386, 0.7644], ["Mg", 0.8552, 0.003, 0.9446], ["O", 0.9421, 0.8857, 0.799], ["Mg", 0.6773, 0.7046, 0.9382], ["Be", 0.4201, 0.874, 0.8508], ["Mg", 0.854, 0.5312, 0.941], ["O", 0.173, 0.6873, 0.7145], ["O", 0.3299, 0.1767, 0.9572], ["Be", 0.1952, 0.8213, 0.83], ["Be", 0.4325, 0.2682, 0.77], ["O", 0.1806, 0.3235, 0.9611], ["Mg", 0.3638, 0.3256, 0.8347], ["O", 0.5819, 0.4907, 0.813], ["Be", 0.4602, 0.3802, 0.7228], ["O", 0.7091, 0.2045, 0.8966], ["Be", 0.8771, 0.9441, 0.8878], ["Be", 0.2712, 0.09, 0.7922], ["O", 0.3257, 0.1968, 0.6569], ["O", 0.237, 0.7125, 0.8127], ["O", 0.5558, 0.4501, 0.9064], ["Mg", 0.0306, 0.3588, 0.9492], ["Be", 0.5389, 0.8643, 0.948], ["Be", 0.0524, 0.8301, 0.8001], ["O", 0.8671, 0.5514, 0.7211], ["Mg", 0.045, 0.5349, 0.8884], ["Mg", 0.1594, 0.6557, 0.6725], ["O", 0.4847, 0.2823, 0.7034], ["Mg", 0.3383, 0.5064, 0.9473], ["O", 0.4101, 0.232, 0.8033], ["Be", 0.2545, 0.868, 0.8947], ["Be", 0.6578, 0.6518, 0.6702], ["Mg", 0.7512, 0.8598, 0.7795], ["O", 0.1649, 0.936, 0.9081], ["Be", 0.2149, 0.3471, 0.7225], ["O", 0.4893, 0.966, 0.9599], ["O", 0.7927, 0.2086, 0.8398], ["Be", 0.1452, 0.0548, 0.8903], ["Mg", 0.9125, 0.7377, 0.869], ["Be", 0.1895, 0.2848, 0.7882], ["Be", 0.8584, 0.4039, 0.7264], ["Be", 0.6669, 0.1883, 0.8611], ["Mg", 0.3657, 0.6802, 0.8958], ["Be", 0.5888, 0.5652, 0.8419], ["O", 0.8515, 0.9464, 0.697], ["Mg", 0.1339, 0.3184, 0.8874], ["O", 0.6647, 0.6667, 0.7062], ["O", 0.9113, 0.0588, 0.7628], ["O", 0.6289, 0.3268, 0.657], ["Be", 0.733, 0.8255, 0.7133], ["Mg", 0.4968, 0.819, 0.6702], ["Be", 0.8337, 0.2422, 0.9157], ["O", 0.6696, 0.8567, 0.963], ["Mg", 0.2703, 0.0801, 0.717], ["Mg", 0.3367, 0.9998, 0.9405], ["Be", 0.9972, 0.0292, 0.7847], ["O", 0.3223, 0.4848, 0.9057], ["Mg", 0.9768, 0.3278, 0.6789], ["O", 0.1774, 0.8398, 0.6581], ["O", 0.4436, 0.5888, 0.7743], ["O", 0.8415, 0.8601, 0.9167], ["Be", 0.559, 0.5446, 0.7813], ["O", 0.0632, 0.9042, 0.7186], ["O", 0.0131, 0.7295, 0.8332], ["O", 0.8435, 0.6893, 0.9585], ["O", 0.1708, 0.8208, 0.9597], ["O", 0.1254, 0.1615, 0.9122], ["O", 0.4143, 0.9968, 0.9026], ["O", 0.305, 0.6557, 0.9605], ["O", 0.4491, 0.4985, 0.8578], ["O", 0.3336, 0.8446, 0.7577], ["O", 0.8188, 0.6659, 0.6596], ["Mg", 0.6626, 0.843, 0.8474], ["O", 0.5852, 0.271, 0.8561], ["Be", 0.3315, 0.9432, 0.6715], ["O", 0.2058, 0.9497, 0.81], ["O", 0.9854, 0.3493, 0.9084], ["O", 0.7291, 0.6976, 0.8485], ["Be", 0.4854, 0.3214, 0.6691], ["Mg", 0.5087, 0.3573, 0.9441], ["O", 0.1394, 0.4839, 0.8568], ["Be", 0.4442, 0.4723, 0.8909], ["O", 0.877, 0.5608, 0.8963], ["O", 0.1641, 0.3189, 0.6563], ["Be", 0.1853, 0.6879, 0.9458], ["Mg", 0.9999, 0.0423, 0.7261], ["O", 0.817, 0.4522, 0.8153], ["Mg", 0.495, 0.6536, 0.7329], ["Mg", 0.5889, 0.9928, 0.8961], ["Be", 0.656, 0.0619, 0.8186], ["O", 0.9885, 0.4969, 0.6572], ["O", 0.2806, 0.8705, 0.859], ["O", 0.0277, 0.0284, 0.6561], ["O", 0.022, 0.5301, 0.9586], ["O", 0.3403, 0.1193, 0.7578], ["Be", 0.576, 0.9136, 0.7294], ["O", 0.2057, 0.3421, 0.7579]]}, "structure_after_r2scan": {"lattice_angstrom": [[9.567, 5.524, 0.0], [-9.567, 5.524, 0.0], [0.0, 0.0, 45.511]], "sites_fractional": [["Ga", 0.993, 0.4947, 0.6161], ["Ga", 0.1661, 0.8329, 0.6164], ["Ga", 0.0012, 0.001, 0.615], ["Ga", 0.1625, 0.3284, 0.6159], ["Ga", 0.3287, 0.6599, 0.6155], ["Ga", 0.328, 0.1676, 0.6167], ["Ga", 0.4985, 0.495, 0.6172], ["Ga", 0.6623, 0.8223, 0.6161], ["Ga", 0.4962, 0.9979, 0.6162], ["Ga", 0.657, 0.327, 0.6171], ["Ga", 0.8278, 0.6619, 0.6178], ["Ga", 0.832, 0.1592, 0.6176], ["N", 0.1624, 0.6636, 0.6027], ["N", 0.3304, 0.0008, 0.6026], ["N", 0.1636, 0.1648, 0.6008], ["N", 0.3318, 0.4955, 0.6025], ["N", 0.497, 0.8297, 0.6027], ["N", 0.4946, 0.3295, 0.6016], ["N", 0.6638, 0.659, 0.6017], ["N", 0.8288, 0.992, 0.6025], ["N", 0.6662, 0.1635, 0.6037], ["N", 0.8268, 0.4955, 0.6031], ["N", 0.9968, 0.8293, 0.6035], ["N", 0.9957, 0.3293, 0.6026], ["Ga", 0.1661, 0.6663, 0.5596], ["Ga", 0.333, 0.0008, 0.5597], ["Ga", 0.167, 0.1669, 0.5588], ["Ga", 0.3337, 0.4992, 0.5596], ["Ga", 0.4999, 0.8331, 0.5597], ["Ga", 0.4993, 0.3331, 0.5594], ["Ga", 0.6664, 0.6653, 0.5594], ["Ga", 0.8326, 0.999, 0.5596], ["Ga", 0.6671, 0.1667, 0.5602], ["Ga", 0.8321, 0.4996, 0.56], ["Ga", 0.9992, 0.8324, 0.5599], ["Ga", 0.9995, 0.3327, 0.5597], ["N", 0.0, 0.5, 0.5454], ["N", 0.1667, 0.8333, 0.5454], ["N", 0.0, 0.0, 0.5454], ["N", 0.1667, 0.3333, 0.5454], ["N", 0.3333, 0.6667, 0.5454], ["N", 0.3333, 0.1667, 0.5454], ["N", 0.5, 0.5, 0.5454], ["N", 0.6667, 0.8333, 0.5454], ["N", 0.5, 0.0, 0.5454], ["N", 0.6667, 0.3333, 0.5454], ["N", 0.8333, 0.6667, 0.5454], ["N", 0.8333, 0.1667, 0.5454], ["Ga", 0.0, 0.5, 0.5024], ["Ga", 0.1667, 0.8333, 0.5024], ["Ga", 0.0, 0.0, 0.5024], ["Ga", 0.1667, 0.3333, 0.5024], ["Ga", 0.3333, 0.6667, 0.5024], ["Ga", 0.3333, 0.1667, 0.5024], ["Ga", 0.5, 0.5, 0.5024], ["Ga", 0.6667, 0.8333, 0.5024], ["Ga", 0.5, 0.0, 0.5024], ["Ga", 0.6667, 0.3333, 0.5024], ["Ga", 0.8333, 0.6667, 0.5024], ["Ga", 0.8333, 0.1667, 0.5024], ["N", 0.1667, 0.6667, 0.4883], ["N", 0.3333, 1.0, 0.4883], ["N", 0.1667, 0.1667, 0.4883], ["N", 0.3333, 0.5, 0.4883], ["N", 0.5, 0.8333, 0.4883], ["N", 0.5, 0.3333, 0.4883], ["N", 0.6667, 0.6667, 0.4883], ["N", 0.8333, 1.0, 0.4883], ["N", 0.6667, 0.1667, 0.4883], ["N", 0.8333, 0.5, 0.4883], ["N", 0.0, 0.8333, 0.4883], ["N", 1.0, 0.3333, 0.4883], ["Ga", 0.1667, 0.6667, 0.4453], ["Ga", 0.3333, 1.0, 0.4453], ["Ga", 0.1667, 0.1667, 0.4453], ["Ga", 0.3333, 0.5, 0.4453], ["Ga", 0.5, 0.8333, 0.4453], ["Ga", 0.5, 0.3333, 0.4453], ["Ga", 0.6667, 0.6667, 0.4453], ["Ga", 0.8333, 1.0, 0.4453], ["Ga", 0.6667, 0.1667, 0.4453], ["Ga", 0.8333, 0.5, 0.4453], ["Ga", 0.0, 0.8333, 0.4453], ["Ga", 1.0, 0.3333, 0.4453], ["N", 0.0, 0.5, 0.4312], ["N", 0.1667, 0.8333, 0.4312], ["N", 0.0, 0.0, 0.4312], ["N", 0.1667, 0.3333, 0.4312], ["N", 0.3333, 0.6667, 0.4312], ["N", 0.3333, 0.1667, 0.4312], ["N", 0.5, 0.5, 0.4312], ["N", 0.6667, 0.8333, 0.4312], ["N", 0.5, 0.0, 0.4312], ["N", 0.6667, 0.3333, 0.4312], ["N", 0.8333, 0.6667, 0.4312], ["N", 0.8333, 0.1667, 0.4312], ["Ga", 0.0, 0.5, 0.3882], ["Ga", 0.1667, 0.8333, 0.3882], ["Ga", 0.0, 0.0, 0.3882], ["Ga", 0.1667, 0.3333, 0.3882], ["Ga", 0.3333, 0.6667, 0.3882], ["Ga", 0.3333, 0.1667, 0.3882], ["Ga", 0.5, 0.5, 0.3882], ["Ga", 0.6667, 0.8333, 0.3882], ["Ga", 0.5, 0.0, 0.3882], ["Ga", 0.6667, 0.3333, 0.3882], ["Ga", 0.8333, 0.6667, 0.3882], ["Ga", 0.8333, 0.1667, 0.3882], ["N", 0.1667, 0.6667, 0.3742], ["N", 0.3333, 1.0, 0.3742], ["N", 0.1667, 0.1667, 0.3742], ["N", 0.3333, 0.5, 0.3742], ["N", 0.5, 0.8333, 0.3742], ["N", 0.5, 0.3333, 0.3742], ["N", 0.6667, 0.6667, 0.3742], ["N", 0.8333, 1.0, 0.3742], ["N", 0.6667, 0.1667, 0.3742], ["N", 0.8333, 0.5, 0.3742], ["N", 0.0, 0.8333, 0.3742], ["N", 1.0, 0.3333, 0.3742], ["H", 0.3333, 1.0, 0.3518], ["H", 0.1667, 0.1667, 0.3518], ["H", 0.3333, 0.5, 0.3518], ["H", 0.5, 0.8333, 0.3518], ["H", 0.6667, 0.6667, 0.3518], ["H", 0.6667, 0.1667, 0.3518], ["H", 0.8333, 0.5, 0.3518], ["H", 0.0, 0.8333, 0.3518], ["H", 1.0, 0.3333, 0.3518], ["Ga", 0.0056, 0.5114, 0.0], ["Ga", 0.1697, 0.8344, 0.9999], ["Ga", 0.0087, 0.0057, 0.0018], ["Ga", 0.1723, 0.3327, 0.002], ["Ga", 0.3316, 0.6698, 0.0007], ["Ga", 0.3358, 0.1702, 0.9988], ["Ga", 0.5075, 0.5094, 0.0014], ["Ga", 0.6692, 0.8385, 0.003], ["Ga", 0.5018, 0.9983, 0.9991], ["Ga", 0.6727, 0.3397, 0.9975], ["Ga", 0.8374, 0.6733, 0.9991], ["Ga", 0.8321, 0.1692, 0.9966], ["N", 0.1687, 0.6708, 0.0157], ["N", 0.3369, 0.0042, 0.0131], ["N", 0.1737, 0.1699, 0.0157], ["N", 0.3363, 0.5036, 0.0144], ["N", 0.4996, 0.8332, 0.0153], ["N", 0.504, 0.3373, 0.013], ["N", 0.6736, 0.6733, 0.0151], ["N", 0.84, 0.0092, 0.0137], ["N", 0.6692, 0.17, 0.0121], ["N", 0.8366, 0.5053, 0.0136], ["N", 0.0041, 0.8366, 0.0143], ["N", 0.0013, 0.3368, 0.0117], ["Ga", 0.1668, 0.6673, 0.0576], ["Ga", 0.3338, 0.0006, 0.0563], ["Ga", 0.1682, 0.1669, 0.0578], ["Ga", 0.334, 0.501, 0.0572], ["Ga", 0.4992, 0.8332, 0.0575], ["Ga", 0.5005, 0.3332, 0.0563], ["Ga", 0.6681, 0.6674, 0.0575], ["Ga", 0.8347, 0.0023, 0.0569], ["Ga", 0.6672, 0.1673, 0.0559], ["Ga", 0.8334, 0.5007, 0.0565], ["Ga", 0.0004, 0.833, 0.0569], ["Ga", 0.9993, 0.3335, 0.0561], ["N", 0.0, 0.5, 0.0711], ["N", 0.1667, 0.8333, 0.0711], ["N", 0.0, 0.0, 0.0711], ["N", 0.1667, 0.3333, 0.0711], ["N", 0.3333, 0.6667, 0.0711], ["N", 0.3333, 0.1667, 0.0711], ["N", 0.5, 0.5, 0.0711], ["N", 0.6667, 0.8333, 0.0711], ["N", 0.5, 0.0, 0.0711], ["N", 0.6667, 0.3333, 0.0711], ["N", 0.8333, 0.6667, 0.0711], ["N", 0.8333, 0.1667, 0.0711], ["Ga", 0.0, 0.5, 0.1141], ["Ga", 0.1667, 0.8333, 0.1141], ["Ga", 0.0, 0.0, 0.1141], ["Ga", 0.1667, 0.3333, 0.1141], ["Ga", 0.3333, 0.6667, 0.1141], ["Ga", 0.3333, 0.1667, 0.1141], ["Ga", 0.5, 0.5, 0.1141], ["Ga", 0.6667, 0.8333, 0.1141], ["Ga", 0.5, 0.0, 0.1141], ["Ga", 0.6667, 0.3333, 0.1141], ["Ga", 0.8333, 0.6667, 0.1141], ["Ga", 0.8333, 0.1667, 0.1141], ["N", 0.1667, 0.6667, 0.1282], ["N", 0.3333, 1.0, 0.1282], ["N", 0.1667, 0.1667, 0.1282], ["N", 0.3333, 0.5, 0.1282], ["N", 0.5, 0.8333, 0.1282], ["N", 0.5, 0.3333, 0.1282], ["N", 0.6667, 0.6667, 0.1282], ["N", 0.8333, 1.0, 0.1282], ["N", 0.6667, 0.1667, 0.1282], ["N", 0.8333, 0.5, 0.1282], ["N", 0.0, 0.8333, 0.1282], ["N", 1.0, 0.3333, 0.1282], ["Ga", 0.1667, 0.6667, 0.1712], ["Ga", 0.3333, 1.0, 0.1712], ["Ga", 0.1667, 0.1667, 0.1712], ["Ga", 0.3333, 0.5, 0.1712], ["Ga", 0.5, 0.8333, 0.1712], ["Ga", 0.5, 0.3333, 0.1712], ["Ga", 0.6667, 0.6667, 0.1712], ["Ga", 0.8333, 1.0, 0.1712], ["Ga", 0.6667, 0.1667, 0.1712], ["Ga", 0.8333, 0.5, 0.1712], ["Ga", 0.0, 0.8333, 0.1712], ["Ga", 1.0, 0.3333, 0.1712], ["N", 0.0, 0.5, 0.1853], ["N", 0.1667, 0.8333, 0.1853], ["N", 0.0, 0.0, 0.1853], ["N", 0.1667, 0.3333, 0.1853], ["N", 0.3333, 0.6667, 0.1853], ["N", 0.3333, 0.1667, 0.1853], ["N", 0.5, 0.5, 0.1853], ["N", 0.6667, 0.8333, 0.1853], ["N", 0.5, 0.0, 0.1853], ["N", 0.6667, 0.3333, 0.1853], ["N", 0.8333, 0.6667, 0.1853], ["N", 0.8333, 0.1667, 0.1853], ["Ga", 0.0, 0.5, 0.2283], ["Ga", 0.1667, 0.8333, 0.2283], ["Ga", 0.0, 0.0, 0.2283], ["Ga", 0.1667, 0.3333, 0.2283], ["Ga", 0.3333, 0.6667, 0.2283], ["Ga", 0.3333, 0.1667, 0.2283], ["Ga", 0.5, 0.5, 0.2283], ["Ga", 0.6667, 0.8333, 0.2283], ["Ga", 0.5, 0.0, 0.2283], ["Ga", 0.6667, 0.3333, 0.2283], ["Ga", 0.8333, 0.6667, 0.2283], ["Ga", 0.8333, 0.1667, 0.2283], ["N", 0.1667, 0.6667, 0.2423], ["N", 0.3333, 1.0, 0.2423], ["N", 0.1667, 0.1667, 0.2423], ["N", 0.3333, 0.5, 0.2423], ["N", 0.5, 0.8333, 0.2423], ["N", 0.5, 0.3333, 0.2423], ["N", 0.6667, 0.6667, 0.2423], ["N", 0.8333, 1.0, 0.2423], ["N", 0.6667, 0.1667, 0.2423], ["N", 0.8333, 0.5, 0.2423], ["N", 0.0, 0.8333, 0.2423], ["N", 1.0, 0.3333, 0.2423], ["H", 0.3333, 1.0, 0.2647], ["H", 0.1667, 0.1667, 0.2647], ["H", 0.3333, 0.5, 0.2647], ["H", 0.5, 0.8333, 0.2647], ["H", 0.6667, 0.6667, 0.2647], ["H", 0.6667, 0.1667, 0.2647], ["H", 0.8333, 0.5, 0.2647], ["H", 0.0, 0.8333, 0.2647], ["H", 1.0, 0.3333, 0.2647], ["Mg", 0.0227, 0.5724, 0.8082], ["O", 0.199, 0.6964, 0.9097], ["Mg", 0.0134, 0.8566, 0.9377], ["Mg", 0.3969, 0.0844, 0.8646], ["O", 0.8493, 0.1769, 0.9532], ["O", 0.2411, 0.3959, 0.8123], ["O", 0.7119, 0.6577, 0.773], ["O", 0.9066, 0.3431, 0.7513], ["Be", 0.1741, 0.1883, 0.6697], ["O", 0.0287, 0.2036, 0.8479], ["O", 0.1365, 0.4363, 0.7068], ["O", 0.0018, 0.3713, 0.8043], ["O", 0.7962, 0.3093, 0.6986], ["Mg", 0.9834, 0.8482, 0.6776], ["Mg", 0.6821, 0.394, 0.8876], ["O", 0.6568, 0.845, 0.741], ["Be", 0.0915, 0.3547, 0.8317], ["Mg", 0.3098, 0.591, 0.8326], ["O", 0.7838, 0.9984, 0.8744], ["Be", 0.2232, 0.7277, 0.7772], ["O", 0.6098, 0.0615, 0.7332], ["O", 0.5242, 0.4022, 0.755], ["Be", 0.3236, 0.8275, 0.7227], ["Be", 0.8879, 0.0305, 0.669], ["Mg", 0.0904, 0.0445, 0.836], ["Mg", 0.7972, 0.6298, 0.8098], ["Mg", 0.3193, 0.4819, 0.6759], ["O", 0.3496, 0.969, 0.7037], ["Mg", 0.8046, 0.4736, 0.677], ["O", 0.0557, 0.7165, 0.7763], ["O", 0.2591, 0.1491, 0.8622], ["Mg", 0.6114, 0.3101, 0.8135], ["O", 0.5356, 0.8089, 0.9171], ["O", 0.5136, 0.5277, 0.9609], ["Be", 0.0417, 0.3939, 0.7692], ["Be", 0.2797, 0.4952, 0.7734], ["Mg", 0.7115, 0.5648, 0.7374], ["Be", 0.8526, 0.3269, 0.8165], ["O", 0.4709, 0.9756, 0.6564], ["O", 0.16, 0.191, 0.7062], ["Be", 0.8703, 0.131, 0.8534], ["O", 0.3709, 0.4516, 0.7161], ["Be", 0.159, 0.5562, 0.7279], ["O", 0.6818, 0.367, 0.9575], ["O", 0.0319, 0.0246, 0.9615], ["O", 0.4476, 0.7901, 0.7113], ["O", 0.1785, 0.5582, 0.7627], ["O", 0.5056, 0.492, 0.6587], ["O", 0.9938, 0.9388, 0.8703], ["Mg", 0.0342, 0.7279, 0.7349], ["O", 0.5473, 0.0173, 0.8492], ["Be", 0.1631, 0.1685, 0.9451], ["O", 0.6888, 0.9384, 0.8108], ["O", 0.4486, 0.7507, 0.8565], ["O", 0.8549, 0.1413, 0.6574], ["Mg", 0.7758, 0.1431, 0.7607], ["O", 0.6327, 0.1433, 0.7924], ["O", 0.1429, 0.131, 0.7948], ["O", 0.6385, 0.7803, 0.6558], ["O", 0.3193, 0.6478, 0.6565], ["Mg", 0.588, 0.1681, 0.698], ["Mg", 0.4685, 0.0361, 0.7648], ["Mg", 0.8557, 0.0018, 0.9441], ["O", 0.9391, 0.881, 0.7985], ["Mg", 0.675, 0.7034, 0.9377], ["Be", 0.4146, 0.8673, 0.8504], ["Mg", 0.8524, 0.5295, 0.9406], ["O", 0.1695, 0.6892, 0.7143], ["O", 0.3292, 0.1747, 0.9571], ["Be", 0.1888, 0.812, 0.8296], ["Be", 0.43, 0.261, 0.7704], ["O", 0.1784, 0.3203, 0.9609], ["Mg", 0.3628, 0.3205, 0.8343], ["O", 0.5788, 0.4826, 0.813], ["Be", 0.452, 0.3746, 0.7233], ["O", 0.7071, 0.1981, 0.8963], ["Be", 0.8751, 0.9384, 0.8873], ["Be", 0.2671, 0.0839, 0.7921], ["O", 0.3213, 0.1948, 0.657], ["O", 0.2348, 0.7075, 0.8122], ["O", 0.5552, 0.446, 0.9064], ["Mg", 0.0292, 0.3573, 0.9489], ["Be", 0.5414, 0.8644, 0.948], ["Be", 0.049, 0.8251, 0.7995], ["O", 0.8617, 0.5456, 0.7212], ["Mg", 0.0426, 0.5297, 0.8875], ["Mg", 0.1547, 0.6514, 0.6727], ["O", 0.4812, 0.2826, 0.7032], ["Mg", 0.3368, 0.5028, 0.9473], ["O", 0.408, 0.2229, 0.8035], ["Be", 0.2517, 0.8623, 0.8943], ["Be", 0.6531, 0.6492, 0.6703], ["Mg", 0.7477, 0.8539, 0.7795], ["O", 0.1648, 0.9333, 0.908], ["Be", 0.202, 0.3448, 0.7228], ["O", 0.4883, 0.9632, 0.9598], ["O", 0.7903, 0.2029, 0.8393], ["Be", 0.1445, 0.0514, 0.89], ["Mg", 0.911, 0.7308, 0.8679], ["Be", 0.1764, 0.2787, 0.7887], ["Be", 0.8555, 0.3981, 0.7264], ["Be", 0.6642, 0.1821, 0.8606], ["Mg", 0.3642, 0.677, 0.8963], ["Be", 0.5858, 0.5578, 0.8417], ["O", 0.843, 0.944, 0.6971], ["Mg", 0.1328, 0.3144, 0.8869], ["O", 0.6592, 0.6626, 0.7062], ["O", 0.9065, 0.053, 0.7627], ["O", 0.6245, 0.3266, 0.6566], ["Be", 0.726, 0.8218, 0.7135], ["Mg", 0.4931, 0.8163, 0.6701], ["Be", 0.8319, 0.2385, 0.9155], ["O", 0.6711, 0.8567, 0.963], ["Mg", 0.2628, 0.0747, 0.7171], ["Mg", 0.3351, 0.9957, 0.9396], ["Be", 0.9937, 0.0241, 0.7844], ["O", 0.3225, 0.4819, 0.9058], ["Mg", 0.9704, 0.3246, 0.679], ["O", 0.1744, 0.8368, 0.6579], ["O", 0.4381, 0.5795, 0.7745], ["O", 0.8406, 0.8577, 0.9166], ["Be", 0.5539, 0.5365, 0.7816], ["O", 0.0572, 0.9015, 0.7179], ["O", 0.0071, 0.7191, 0.8317], ["O", 0.8424, 0.6874, 0.9584], ["O", 0.1697, 0.8179, 0.9596], ["O", 0.1238, 0.158, 0.9119], ["O", 0.4122, 0.9875, 0.902], ["O", 0.2997, 0.649, 0.9606], ["O", 0.4468, 0.4924, 0.8578], ["O", 0.3376, 0.8431, 0.7574], ["O", 0.8146, 0.6635, 0.6594], ["Mg", 0.6575, 0.8341, 0.8471], ["O", 0.5837, 0.2657, 0.856], ["Be", 0.3278, 0.9409, 0.6713], ["O", 0.2012, 0.9443, 0.8101], ["O", 0.9833, 0.3454, 0.9082], ["O", 0.7258, 0.6906, 0.8483], ["Be", 0.4816, 0.3201, 0.6691], ["Mg", 0.5077, 0.3553, 0.9442], ["O", 0.1375, 0.475, 0.857], ["Be", 0.4432, 0.4684, 0.8909], ["O", 0.8747, 0.5557, 0.8958], ["O", 0.1612, 0.3175, 0.6563], ["Be", 0.1826, 0.6841, 0.9458], ["Mg", 0.992, 0.0377, 0.726], ["O", 0.8154, 0.444, 0.8134], ["Mg", 0.4884, 0.6493, 0.7337], ["Mg", 0.5873, 0.9854, 0.8952], ["Be", 0.652, 0.0547, 0.8182], ["O", 0.9833, 0.4946, 0.6569], ["O", 0.274, 0.8619, 0.8587], ["O", 0.022, 0.025, 0.6561], ["O", 0.0185, 0.5271, 0.9586], ["O", 0.3363, 0.1145, 0.7575], ["Be", 0.5691, 0.9086, 0.7298], ["O", 0.1709, 0.3382, 0.7589]]}, "definitions": "The barrier for holes is the channel's valence edge less the insulator's, and that for electrons is the insulator's conduction edge less the channel's. By our own rule, the glass's valence edge passes over one filled level for every 20 anions, which in oxides usually puts it 0.2 to 0.7 eV under the highest, and with nitrogen can put it further. Its conduction edge passes over up to as many empty levels that are spread over fewer than ten atoms.", "run_times": ["r²SCAN and HSE06 on the channel's crystal (4 atoms): 11 s on 16 vCPUs (Intel Xeon).", "melt, quench and vibrations of the glass with PET-MAD, 6 runs (140 atoms): 1,438 to 3,359 s each on 4 vCPUs (AMD EPYC, Intel Xeon).", "r²SCAN relaxation of the glass in the DFT code, 6 runs (140 atoms): 114 to 483 s each on 16 vCPUs (AMD EPYC, Intel Xeon).", "levels of the glass in the DFT code, once with HSE06 and twice with dielectric-dependent PBE0, 6 runs (140 atoms): 265 to 585 s each on 16 vCPUs (AMD EPYC, Intel Xeon).", "melt and quench of the insulator on the channel with PET-MAD, 10 runs (325 atoms): 763 to 2,789 s each on 16 vCPUs (AMD EPYC, Intel Xeon).", "r²SCAN relaxation of the stack in the DFT code, 10 runs (415 atoms): 359 to 838 s each on 16 vCPUs (AMD EPYC, Intel Xeon)."]}